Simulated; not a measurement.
{"formula": "Ag2HgSnSe2S2", "space_group": "C2", "property": "spin–orbit splittings at the band edges", "method": {"name": "r²SCAN with spin–orbit coupling", "program": "dft", "known_error": "In our tests on 11 semiconductors with no atom heavier than tellurium, r²SCAN's split-off energies were typically 5% under the measured ones (in Carrier and Wei, arXiv:cond-mat/0403409), while its gaps are usually too narrow, and its spin splittings have had only one test against measurement (Sakano et al., arXiv:1205.3005)."}, "notes": ["The bands, and so the gap, were made self-consistent with spin–orbit coupling, with no atom moved.", "Coordinates of k are in the reciprocal axes of the conventional cell.", "The remaining notes are on the crystal's structure and ground state.", "The ground state's two gaps alone don't show whether spin–orbit coupling has inverted the bands.", "r²SCAN+rVV10 puts Cu's and Ag's filled d levels too high, so such a compound's gap is typically 0.6 to 1.1 eV too narrow, and can close."], "caution": "Some of these results are doubtful; see the notes after them.", "values": {"r²SCAN_gap_without_the_coupling_eV": 0.23, "r²SCAN_gap_with_the_coupling_eV": 0.21, "valence_top_at": "near k = (0.01, 0, −0.02)", "conduction_bottom_at": "near k = (0.01, 0, 0)", "valence_spin_splitting_meV": 35, "valence_spin_splitting_coefficient_α_eV_Å": 1.5, "conduction_spin_splitting_meV": 3, "conduction_spin_splitting_coefficient_α_eV_Å": 0.49}, "structure": {"cell": {"a": 13.387, "b": 5.805, "c": 5.874, "beta": 115.57}, "sites": [["Ag", "4c", 0.2461, 0, 0.2892], ["Hg", "2a", 0, 0.5574, 0], ["Sn", "2b", 0, 0.0417, 0.5], ["Se", "4c", 0.1333, 0.7854, 0.8562], ["S", "4c", 0.1157, 0.2676, 0.3624]], "relaxed_in": "r²SCAN+rVV10", "starting_structure": "a calculated one from the Open Quantum Materials Database"}, "ground_state": {"method": "r²SCAN+rVV10", "program": "dft", "energy_above_hull_meV_per_atom": 29, "magnetic_order": "none"}, "notes_on_the_results": {"notes": ["r²SCAN's gap with the coupling, 0.21 eV, is well under HSE06's with spin–orbit coupling, 0.71, which can make the spin splittings many times too large.", "Without the coupling, the valence edge at Γ has three levels within 253 meV. With it, the second pair of levels there lies 45 meV lower than the first, and the third 260 meV lower. The closest fit to one threefold level has a split-off energy of 43 meV. That doesn't count as a value, since unrelated levels can fit so small an energy by chance.", "Without the coupling, the conduction edge isn't a threefold level that lies clear of the other bands, so it gets no split-off energy.", "Spins at the valence edge: the band's two branches lie 35 meV apart. The edge lies 0.020 Å⁻¹ from Γ, where time reversal makes them meet, and 14 meV higher than the band there. Near Γ they part by 2αk, with a linear coefficient α of 1.49 eV Å roughly along [0 0 1] and next to nothing across it. The spins keep mostly to one axis, along [3 0 −2]. Their component along it makes up 100% of their squared length, with each direction of k weighted by its splitting squared.", "Spins at the conduction edge: the band's two branches lie 3.4 meV apart. The edge lies 0.004 Å⁻¹ from Γ, where time reversal makes them meet, and under 1 meV lower than the band there. Near Γ they part by 2αk, with a linear coefficient α of 0.49 eV Å along [1 0 3], 0.26 along [1 0 −1], and 0.12 at right angles to both. The spins circle round the point at right angles to k, in Rashba's pattern. Their component along any one axis makes up at most 75% of their squared length, with each direction of k weighted by its splitting squared."]}, "run_times": {"this_property": ["r²SCAN single point, 2 runs (8 atoms): 7 s (48 k-points) and 17 s (200 k-points) on 4 vCPUs (AMD EPYC).", "r²SCAN single point with band energies (8 atoms, 120 k-points, bands at 194 k-points): 29 s on 16 vCPUs (Intel Xeon).", "r²SCAN single point with band energies, 4 runs (8 atoms, 120 k-points): from 20 s (bands at 6 k-points) to 23 s (bands at 5 k-points) on 4 vCPUs (AMD EPYC), summing to 86 s.", "r²SCAN+SOC single point with band energies (8 atoms, 75 k-points, with a search for the band edges): 2.2 min on 16 vCPUs (AMD EPYC).", "Together these used 51 vCPU-minutes."]}}